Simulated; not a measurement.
{"material": "amorphous Zn₄₈In₃₅Ga₁₇ oxide", "family": "amorphous oxide semiconductors", "design": {"base": "Zn", "second": "In", "second_percent": 35, "third": "Ga", "third_percent": 17, "fourth": null, "fourth_percent": 0}, "nominal_atomic_percent": {"Ga": 7.52, "In": 15.49, "O": 55.75, "Zn": 21.24}, "method": "One cell of this glass, which learned potentials quenched from the melt and DFT then relaxed. One cell's values scatter about the glass's. Springs kept the hot anions from pairing. So fast a quench leaves more disorder than a real glass has, and the composition may really crystallise or unmix. VASP then calculated the cells in r²SCAN+rVV10 at one k-point, without spin. A cell counts as relaxed if no force is over 0.15 eV/Å. A learned potential proposes how the ions follow a strain or a field, and directions in which it slides are pinned. That can leave one cell's modulus a fifth too high. The moduli are Voigt's averages, an upper bound. Neighbours are counted within 1.32 times the cation's usual distance to its three nearest anions, and their means are over the cations. The mean bond length averages each kind of bond's median. The formation energy is from the elements' crystals and molecules, whose runs had their own cutoff and k-meshes, with no correction. The electrons' responses are plain r²SCAN's. The spectrum is of independent electrons on a finer mesh, with the empty bands raised by HSE06's shift. Tauc's line is fitted where α is 30,000 to 200,000 per cm, and no gap is given where it ends well below the cells' lowest transitions. The index is at 633 nm, from ε∞ in a finite field, with that spectrum's dispersion.", "check_against_measurements": {"summary": "Against measurements on dense films and bulk glasses of oxides and oxynitrides, this method's mean error, and its root-mean-square error in a change, were: density 1% low and 5% (45 cases); Young's modulus 18% low and 21% (29 cases); index 1% high and 3% (34 cases); dielectric constant κ 3% low and 37% (76 cases); Tauc gap 13% low and 23% (31 cases, and 1 with no value). Over amorphous materials of all sorts, they were 1% high and 2% for 50 bond lengths, and 1% high and 13% for 53 coordination numbers. No formation energy or thermal conductivity was compared.", "properties": {"density": {"bar": "met", "least_change_taken_as_resolved": "12%"}, "Young's modulus": {"bar": "missed, with an error in a change of 21% (23% among films), against a bar of 11% and 64% for predicting no change", "least_change_taken_as_resolved": "26%"}, "refractive index": {"bar": "missed, with an error in a change of 4.1% among films, against a bar of 3.5% and 19% for predicting no change", "least_change_taken_as_resolved": "7%"}, "dielectric constant κ": {"bar": "missed, with an error in a change of 37% (45% among films), against a bar of 15% and 90% for predicting no change", "least_change_taken_as_resolved": "57%"}, "mean bond length": {"bar": "missed, with an error in a change of 2.7% among films, against a bar of 2% and 22% for predicting no change", "least_change_taken_as_resolved": "4%"}, "mean coordination number": {"bar": "missed, with an error in a change of 13% (15% among films), against a bar of 10% and 69% for predicting no change", "least_change_taken_as_resolved": "17%"}}}, "atoms_in_the_cell": {"Ga": 8, "In": 16, "O": 58, "Zn": 22}, "density_g_per_cm3": 6.139, "youngs_modulus_gpa": 91.612, "mean_coordination": 4.761, "mean_bond_length_angstrom": 2.039, "formation_energy_ev_per_atom": -1.713, "bulk_modulus_gpa": 89.908, "shear_modulus_gpa": 34.436, "failures": [], "structure_from_the_learned_potential": {"cubic_cell_side_angstrom": 10.981, "positions_angstrom": {"Ga": [[4.509, 6.541, 1.954], [1.8, 3.074, 10.864], [1.374, 0.425, 7.765], [2.602, 7.31, 4.53], [0.591, 5.481, 6.353], [7.922, 9.38, 10.89], [4.509, 3.554, 3.961], [9.261, 5.102, 4.478]], "In": [[7.072, 4.593, 7.122], [9.93, 2.236, 6.076], [8.765, 10.45, 3.085], [2.473, 8.906, 1.04], [10.515, 2.334, 2.721], [9.603, 7.275, 8.457], [7.948, 4.713, 10.653], [3.733, 6.562, 9.986], [10.461, 7.526, 0.546], [0.09, 9.577, 5.885], [5.799, 6.881, 4.778], [7.664, 1.437, 0.206], [4.462, 1.412, 6.576], [7.051, 4.244, 2.662], [5.37, 9.706, 2.121], [0.035, 10.951, 0.196]], "O": [[3.961, 10.643, 5.5], [3.559, 2.504, 10.419], [0.688, 3.578, 6.379], [5.069, 5.265, 3.324], [0.395, 6.202, 8.035], [6.717, 10.609, 3.553], [1.049, 1.758, 0.971], [7.143, 8.786, 9.342], [9.615, 9.058, 4.358], [1.379, 1.089, 3.734], [2.16, 10.347, 10.443], [2.722, 6.849, 2.727], [8.717, 3.979, 5.94], [0.788, 3.386, 9.309], [4.454, 5.356, 0.519], [0.342, 0.626, 6.258], [8.985, 1.547, 7.804], [2.26, 5.948, 5.727], [6.534, 4.778, 9.169], [4.412, 10.58, 8.292], [8.656, 8.673, 1.454], [1.506, 4.768, 0.467], [1.458, 8.821, 4.467], [5.796, 7.776, 2.838], [10.721, 6.568, 2.323], [0.135, 0.576, 9.109], [8.005, 6.573, 7.365], [3.347, 4.829, 8.56], [9.164, 1.296, 4.336], [9.031, 2.947, 10.613], [3.775, 2.811, 2.426], [1.71, 9.555, 7.469], [6.504, 0.679, 6.209], [1.82, 7.392, 10.454], [7.35, 5.781, 1.303], [7.878, 6.379, 4.179], [9.08, 3.941, 3.068], [2.725, 1.633, 7.866], [10.426, 8.713, 9.808], [4.051, 7.951, 5.404], [9.469, 0.811, 1.665], [0.462, 9.287, 1.548], [6.53, 10.444, 0.605], [3.405, 10.402, 2.35], [3.533, 2.944, 5.374], [5.678, 2.908, 7.464], [6.267, 3.017, 4.127], [4.341, 8.077, 0.7], [0.784, 3.842, 3.451], [10.365, 6.339, 5.274], [9.553, 9.05, 7.188], [9.633, 6.023, 10.225], [5.479, 5.473, 6.203], [6.701, 8.435, 5.981], [6.59, 3.084, 0.966], [4.429, 7.513, 8.223], [8.923, 10.831, 10.31], [6.335, 1.218, 9.589]], "Zn": [[3.725, 9.159, 7.055], [7.068, 1.554, 7.878], [1.376, 8.83, 9.232], [8.557, 7.784, 5.674], [0.586, 5.36, 9.811], [3.808, 5.966, 6.991], [4.891, 3.641, 9.088], [7.746, 7.249, 2.408], [3.455, 0.671, 9.645], [4.677, 3.426, 0.842], [2.089, 3.495, 7.838], [1.257, 5.313, 2.298], [1.745, 2.791, 4.735], [6.391, 7.668, 7.86], [0.01, 8.153, 3.284], [5.892, 10.023, 5.341], [2.548, 10.561, 4.211], [5.918, 10.318, 9.395], [7.212, 1.481, 4.596], [9.434, 10.569, 8.428], [10.139, 2.354, 9.214], [2.594, 1.338, 2.209]]}}, "structure_relaxed_by_dft": {"cubic_cell_side_angstrom": 10.88, "positions_angstrom": {"Ga": [[4.538, 6.479, 1.904], [1.757, 3.046, 10.77], [1.37, 0.417, 7.706], [2.622, 7.285, 4.511], [0.556, 5.52, 6.359], [7.925, 9.257, 10.736], [4.413, 3.552, 3.994], [9.585, 5.067, 4.021]], "In": [[7.169, 4.475, 6.945], [9.867, 2.266, 5.937], [8.685, 10.312, 3.07], [2.44, 8.784, 1.068], [10.388, 2.273, 2.595], [9.394, 7.327, 8.495], [7.875, 4.659, 10.628], [3.709, 6.483, 9.882], [10.395, 7.395, 0.658], [0.056, 9.467, 5.872], [5.817, 6.804, 4.712], [7.544, 1.421, 0.218], [4.437, 1.381, 6.52], [6.982, 4.256, 2.737], [5.307, 9.647, 2.072], [10.868, 10.761, 0.152]], "O": [[3.907, 10.581, 5.413], [3.502, 2.422, 10.404], [0.678, 3.62, 6.403], [4.979, 5.25, 3.353], [0.362, 6.327, 8.005], [6.633, 10.533, 3.487], [0.967, 1.722, 0.957], [7.155, 8.569, 9.216], [9.499, 8.947, 4.357], [1.299, 1.201, 3.671], [2.105, 10.199, 10.364], [2.692, 6.824, 2.689], [8.771, 4.005, 5.612], [0.795, 3.439, 9.211], [4.337, 5.265, 0.52], [0.341, 0.633, 6.186], [8.893, 1.692, 7.687], [2.26, 5.914, 5.701], [6.606, 4.648, 9.024], [4.39, 10.427, 8.223], [8.603, 8.59, 1.447], [1.405, 4.699, 0.556], [1.464, 8.78, 4.469], [5.746, 7.744, 2.811], [10.527, 6.381, 2.453], [0.122, 0.63, 9.028], [8.021, 6.441, 7.263], [3.392, 4.739, 8.528], [9.075, 1.273, 4.235], [8.955, 2.906, 10.576], [3.563, 2.915, 2.47], [1.688, 9.438, 7.408], [6.476, 0.592, 6.18], [1.758, 7.249, 10.399], [7.048, 5.765, 1.25], [7.872, 6.166, 3.995], [9.001, 3.868, 2.682], [2.741, 1.601, 7.835], [10.31, 8.699, 9.89], [4.096, 7.924, 5.334], [9.349, 0.693, 1.583], [0.459, 9.128, 1.639], [6.452, 10.288, 0.508], [3.348, 10.346, 2.316], [3.434, 2.977, 5.421], [5.664, 2.897, 7.289], [6.158, 2.981, 4.15], [4.316, 8.007, 0.65], [0.504, 3.984, 3.625], [10.336, 6.407, 5.176], [9.453, 9.033, 7.205], [9.523, 6.0, 10.205], [5.54, 5.482, 6.216], [6.74, 8.315, 5.886], [6.486, 3.015, 1.064], [4.381, 7.421, 8.139], [8.746, 10.79, 10.099], [6.152, 1.278, 9.512]], "Zn": [[3.692, 9.043, 6.993], [6.992, 1.53, 7.827], [1.329, 8.662, 9.133], [8.559, 7.517, 5.572], [0.595, 5.378, 9.738], [3.81, 5.828, 6.925], [4.97, 3.534, 9.005], [7.665, 7.183, 2.333], [3.449, 0.619, 9.595], [4.604, 3.367, 0.885], [2.13, 3.46, 7.752], [1.345, 5.261, 2.357], [1.666, 2.857, 4.728], [6.335, 7.475, 7.716], [0.015, 8.001, 3.37], [5.831, 9.869, 5.276], [2.452, 10.546, 4.182], [5.889, 10.169, 9.328], [7.126, 1.437, 4.555], [9.291, 10.637, 8.248], [10.051, 2.418, 9.131], [2.561, 1.323, 2.132]]}}, "run_times": ["melt and quench on the learned potential PET-MAD-S 1.6 (with VASP's single points, to correct its pressure), 6 runs (97 to 104 atoms): 2,129 to 3,747 s each on 16 vCPUs (AMD EPYC, Intel Xeon).", "r²SCAN+rVV10 relaxation in VASP, 6 runs (97 to 104 atoms): 2,133 to 5,333 s each on 16 vCPUs (AMD EPYC, Intel Xeon).", "r²SCAN response to a field in VASP, 4 runs (97 to 104 atoms): 1,564 to 3,548 s each on 16 vCPUs (AMD EPYC, Intel Xeon).", "r²SCAN response to a field in VASP (again, by damped steps, as the Born charges had missed their sum rule) (97 atoms): 2,666 s on 16 vCPUs (Intel Xeon).", "r²SCAN+rVV10 force constants in VASP, 4 runs (97 to 104 atoms): 1,291 to 2,313 s each on 16 vCPUs (AMD EPYC).", "r²SCAN+rVV10 elastic constants in VASP, 6 runs (97 to 104 atoms): 2,077 to 3,562 s each on 16 vCPUs (AMD EPYC).", "HSE06 levels in VASP, 4 runs (97 to 104 atoms): 349 to 511 s each on 16 vCPUs (AMD EPYC).", "r²SCAN optical spectrum in VASP, 4 runs (97 to 104 atoms): 1,413 to 2,439 s each on 16 vCPUs (AMD EPYC)."]}